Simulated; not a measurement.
{"material": "amorphous Ga₂Si₂O₇ on monolayer WSe₂", "family": "amorphous insulators on monolayer channels", "design": {"channel": "WSe2", "host": "Ga", "guest": "Si", "share": 0.5, "nitrogen": 0}, "what": "one cell of amorphous Ga₂Si₂O₇", "formula": "Ga22O77Si22", "method": "Quenched from the melt with the learned potential PET-MAD, which also gave the vibrations, and relaxed with its cell in r²SCAN (our DFT code). The gap with vibrations is from one snapshot, so its difference from the gap at rest is noisy. A gap is at Γ. It passes over one filled level for every 20 anions, and up to as many empty ones that are spread over fewer than ten atoms. The optical permittivity is from r²SCAN in VASP.", "check_against_measurements": {"summary": "This method failed its check, against 20 barriers for holes by photoemission on MoS₂ and WS₂ of one or more layers. A change of insulator was 1.31 eV off (root mean square), where 0.5 was allowed and predicting no change gives 1.28. The values were 1.0 eV off, and the worst, one each of TiO₂ and ZnO, 2.5 eV. Three changes of channel on silica were 0.95 eV off, against 0.57. Six conduction edges by internal photoemission were from 0.4 eV too low to 1.4 eV too high. These figures are from before hydrogen was tethered to the anions in the melt. The channel's gap, which the barrier for electrons subtracts, is unchecked, as are the density, the permittivity and the bonds.", "properties": {}}, "caveats": ["By our own rule, a cell is partly crystallised if its cations' strongest Bragg peak is over half a perfect crystal's. Glassy ones have 0.15 to 0.4 of it, and some lie between.", "The hybrid's gaps of these glasses can miss those of real films by about 2 eV either way. Silica's is 9.9 eV against a measured 8.9 (Afanas'ev and Stesmans, 2000)."], "quench_ps": 14.1, "partly_crystallised": false, "density_g_cm3": 3.241, "optical_permittivity_zz": 2.513, "gap_ev": {"r2scan": 3.792, "hse06": 4.987, "dielectric_dependent_pbe0": 7.28, "dielectric_dependent_pbe0_with_vibrations": 6.858}, "cations": {"Ga": {"anions_around": 4.182, "median_bond_angstrom": 1.872}, "Si": {"anions_around": 4.0, "median_bond_angstrom": 1.62}}, "largest_force_left_ev_angstrom": 0.025, "structure_from_learned_potential": {"lattice_angstrom": [[12.041, 0.0, 0.0], [0.0, 12.041, 0.0], [0.0, 0.0, 12.041]], "sites_fractional": [["Ga", 0.4176, 0.8418, 0.4449], ["Si", 0.7341, 0.1379, 0.4225], ["O", 0.8478, 0.6288, 0.7087], ["Ga", 0.6804, 0.3348, 0.8435], ["O", 0.8287, 0.1612, 0.3272], ["O", 0.7615, 0.4599, 0.904], ["O", 0.7249, 0.4002, 0.7081], ["Si", 0.0009, 0.3667, 0.1398], ["Si", 0.0587, 0.7775, 0.9532], ["O", 0.1367, 0.9828, 0.6651], ["Si", 0.5446, 0.9918, 0.0229], ["O", 0.5382, 0.9208, 0.4839], ["Ga", 0.145, 0.5704, 0.0823], ["O", 0.4362, 0.1138, 0.7913], ["O", 0.386, 0.7426, 0.5504], ["O", 0.9817, 0.9038, 0.4624], ["Ga", 0.1154, 0.1826, 0.4593], ["O", 0.4425, 0.5579, 0.8816], ["O", 0.6858, 0.8197, 0.3562], ["Si", 0.1021, 0.128, 0.2006], ["O", 0.6293, 0.2484, 0.099], ["O", 0.6715, 0.7095, 0.9504], ["O", 0.9361, 0.8278, 0.6793], ["O", 0.2442, 0.487, 0.8084], ["O", 0.5633, 0.3658, 0.2729], ["Si", 0.805, 0.4653, 0.0364], ["O", 0.5344, 0.3043, 0.8531], ["O", 0.0942, 0.6405, 0.9466], ["Ga", 0.432, 0.5485, 0.0299], ["O", 0.6582, 0.0545, 0.0054], ["O", 0.435, 0.8154, 0.295], ["Ga", 0.7959, 0.8974, 0.6934], ["Ga", 0.2602, 0.9978, 0.577], ["O", 0.4377, 0.0711, 0.0077], ["O", 0.2678, 0.0012, 0.9049], ["Ga", 0.8132, 0.7168, 0.0141], ["O", 0.2684, 0.392, 0.501], ["O", 0.0923, 0.6237, 0.2096], ["Si", 0.4232, 0.9235, 0.2145], ["Si", 0.1422, 0.4295, 0.4912], ["O", 0.0688, 0.6549, 0.6904], ["O", 0.0992, 0.4301, 0.0755], ["O", 0.5136, 0.774, 0.7329], ["Ga", 0.834, 0.4942, 0.7675], ["O", 0.123, 0.8317, 0.0565], ["Ga", 0.8927, 0.1655, 0.6214], ["O", 0.4827, 0.4184, 0.0788], ["Si", 0.4909, 0.2335, 0.7473], ["O", 0.5856, 0.2305, 0.6552], ["O", 0.0844, 0.4399, 0.6132], ["O", 0.3285, 0.8992, 0.6922], ["O", 0.9902, 0.4583, 0.801], ["O", 0.7694, 0.1991, 0.5384], ["Si", 0.9768, 0.7792, 0.4169], ["O", 0.7232, 0.8997, 0.8189], ["Ga", 0.5936, 0.7686, 0.0741], ["O", 0.3339, 0.8647, 0.1271], ["O", 0.7989, 0.9612, 0.2302], ["O", 0.9232, 0.2963, 0.6832], ["Ga", 0.2061, 0.919, 0.7872], ["Ga", 0.3516, 0.7059, 0.1894], ["Ga", 0.6127, 0.806, 0.8376], ["Si", 0.5249, 0.2903, 0.3768], ["O", 0.06, 0.3276, 0.439], ["Si", 0.5903, 0.3714, 0.1408], ["Ga", 0.3249, 0.1089, 0.3744], ["O", 0.9379, 0.6898, 0.5122], ["O", 0.9272, 0.7932, 0.9604], ["O", 0.4176, 0.516, 0.6647], ["O", 0.9509, 0.4146, 0.2564], ["O", 0.5435, 0.9323, 0.1486], ["O", 0.1836, 0.0737, 0.1122], ["O", 0.7867, 0.4023, 0.4702], ["O", 0.2993, 0.2274, 0.9163], ["O", 0.5341, 0.8728, 0.9587], ["O", 0.2515, 0.1419, 0.5203], ["O", 0.3118, 0.9553, 0.4442], ["O", 0.8242, 0.1415, 0.1101], ["O", 0.2948, 0.6044, 0.079], ["O", 0.1714, 0.1415, 0.3196], ["Si", 0.6667, 0.8931, 0.4702], ["O", 0.8802, 0.0279, 0.6789], ["Si", 0.7817, 0.8322, 0.2636], ["Si", 0.8619, 0.0781, 0.2217], ["Si", 0.0344, 0.3614, 0.7119], ["O", 0.756, 0.2275, 0.9161], ["O", 0.7242, 0.838, 0.5757], ["Si", 0.1537, 0.6369, 0.3267], ["Si", 0.3928, 0.774, 0.6792], ["O", 0.4889, 0.6706, 0.1185], ["O", 0.6183, 0.1936, 0.3903], ["O", 0.8925, 0.3657, 0.0573], ["O", 0.1279, 0.2817, 0.7607], ["O", 0.8943, 0.7748, 0.3081], ["O", 0.1086, 0.827, 0.8409], ["O", 0.1245, 0.5347, 0.4129], ["O", 0.3768, 0.2982, 0.6982], ["O", 0.0056, 0.1143, 0.5317], ["Ga", 0.2207, 0.9433, 0.0547], ["Ga", 0.9038, 0.3749, 0.3886], ["O", 0.8648, 0.5823, 0.051], ["O", 0.4044, 0.2382, 0.3726], ["Si", 0.7192, 0.1727, 0.0313], ["O", 0.732, 0.0092, 0.4464], ["Ga", 0.3994, 0.3979, 0.5737], ["O", 0.0513, 0.2444, 0.1621], ["Ga", 0.1047, 0.5714, 0.8068], ["Ga", 0.9976, 0.96, 0.5991], ["Si", 0.9484, 0.6957, 0.6472], ["Ga", 0.2632, 0.323, 0.8057], ["O", 0.696, 0.453, 0.1148], ["O", 0.9932, 0.0525, 0.2266], ["O", 0.7358, 0.7737, 0.1463], ["O", 0.1024, 0.7474, 0.3829], ["O", 0.3896, 0.0417, 0.2551], ["Ga", 0.6837, 0.3331, 0.5726], ["O", 0.5328, 0.3691, 0.4929], ["O", 0.2864, 0.6506, 0.3123], ["Si", 0.3624, 0.5618, 0.7763], ["Si", 0.3592, 0.1094, 0.9041], ["O", 0.3151, 0.6877, 0.7529]]}, "structure_after_r2scan": {"lattice_angstrom": [[11.828, 0.018, -0.015], [0.018, 12.194, 0.187], [-0.015, 0.187, 12.025]], "sites_fractional": [["Ga", 0.417, 0.8433, 0.4478], ["Si", 0.7314, 0.136, 0.4237], ["O", 0.8468, 0.6361, 0.7102], ["Ga", 0.678, 0.3382, 0.8383], ["O", 0.8215, 0.1607, 0.323], ["O", 0.758, 0.4618, 0.9001], ["O", 0.7225, 0.4068, 0.7023], ["Si", 0.0039, 0.3625, 0.1343], ["Si", 0.0592, 0.7736, 0.9516], ["O", 0.1389, 0.9896, 0.6671], ["Si", 0.5438, 0.9902, 0.0223], ["O", 0.5378, 0.9226, 0.4875], ["Ga", 0.1435, 0.5698, 0.0838], ["O", 0.4359, 0.1148, 0.7959], ["O", 0.384, 0.7435, 0.5538], ["O", 0.9954, 0.9076, 0.4617], ["Ga", 0.1195, 0.1852, 0.4581], ["O", 0.4472, 0.5575, 0.8842], ["O", 0.6863, 0.8231, 0.3616], ["Si", 0.1011, 0.1245, 0.2006], ["O", 0.6258, 0.2486, 0.0938], ["O", 0.6697, 0.7103, 0.957], ["O", 0.9411, 0.8305, 0.6792], ["O", 0.2458, 0.4848, 0.8115], ["O", 0.5704, 0.3595, 0.2728], ["Si", 0.8058, 0.464, 0.0313], ["O", 0.5298, 0.3065, 0.8535], ["O", 0.092, 0.6379, 0.9453], ["Ga", 0.433, 0.5522, 0.033], ["O", 0.6562, 0.0568, 0.0034], ["O", 0.4349, 0.8131, 0.2999], ["Ga", 0.7985, 0.8982, 0.6971], ["Ga", 0.2648, 0.0002, 0.5789], ["O", 0.4332, 0.0675, 0.0128], ["O", 0.2638, 0.0022, 0.9064], ["Ga", 0.8137, 0.7145, 0.0202], ["O", 0.271, 0.3988, 0.4983], ["O", 0.0858, 0.6252, 0.207], ["Si", 0.4244, 0.9202, 0.2169], ["Si", 0.1413, 0.4312, 0.4894], ["O", 0.0716, 0.6541, 0.6896], ["O", 0.1065, 0.429, 0.0772], ["O", 0.5157, 0.7698, 0.7359], ["Ga", 0.8299, 0.4999, 0.7634], ["O", 0.1244, 0.8245, 0.0553], ["Ga", 0.8936, 0.1662, 0.6214], ["O", 0.4787, 0.4204, 0.0835], ["Si", 0.4901, 0.234, 0.75], ["O", 0.5895, 0.2325, 0.661], ["O", 0.0818, 0.44, 0.6105], ["O", 0.3308, 0.8971, 0.6952], ["O", 0.9872, 0.4584, 0.7976], ["O", 0.7689, 0.2005, 0.5351], ["Si", 0.9833, 0.7863, 0.4167], ["O", 0.7251, 0.8994, 0.8227], ["Ga", 0.5933, 0.772, 0.0782], ["O", 0.3338, 0.8636, 0.1297], ["O", 0.7903, 0.9647, 0.2283], ["O", 0.9203, 0.2951, 0.6817], ["Ga", 0.2068, 0.921, 0.7889], ["Ga", 0.3507, 0.7059, 0.1892], ["Ga", 0.6132, 0.8062, 0.8408], ["Si", 0.5217, 0.2865, 0.3757], ["O", 0.0625, 0.3287, 0.4377], ["Si", 0.5901, 0.3687, 0.1393], ["Ga", 0.3266, 0.1063, 0.3704], ["O", 0.9401, 0.698, 0.5126], ["O", 0.9257, 0.7913, 0.9591], ["O", 0.4217, 0.5129, 0.6679], ["O", 0.9502, 0.4068, 0.2493], ["O", 0.5462, 0.9258, 0.1482], ["O", 0.1823, 0.0659, 0.1155], ["O", 0.7886, 0.4031, 0.4664], ["O", 0.2962, 0.2254, 0.9198], ["O", 0.5321, 0.8755, 0.9575], ["O", 0.2573, 0.1427, 0.5192], ["O", 0.3096, 0.9561, 0.4454], ["O", 0.8237, 0.1432, 0.1062], ["O", 0.2939, 0.6086, 0.0778], ["O", 0.1715, 0.1406, 0.3186], ["Si", 0.6685, 0.8939, 0.4749], ["O", 0.881, 0.0284, 0.6785], ["Si", 0.7805, 0.8365, 0.2656], ["Si", 0.8567, 0.0793, 0.2206], ["Si", 0.031, 0.3623, 0.7112], ["O", 0.7545, 0.229, 0.9102], ["O", 0.726, 0.8371, 0.5816], ["Si", 0.1501, 0.6363, 0.3236], ["Si", 0.3926, 0.7721, 0.6823], ["O", 0.4902, 0.6707, 0.122], ["O", 0.6089, 0.1841, 0.3946], ["O", 0.8966, 0.3655, 0.0482], ["O", 0.1267, 0.2839, 0.7619], ["O", 0.8985, 0.7852, 0.3089], ["O", 0.1113, 0.8241, 0.8393], ["O", 0.1153, 0.5355, 0.4104], ["O", 0.3741, 0.2969, 0.6974], ["O", 0.0049, 0.1177, 0.528], ["Ga", 0.2169, 0.9396, 0.0554], ["Ga", 0.9063, 0.375, 0.3852], ["O", 0.8661, 0.5789, 0.0486], ["O", 0.3981, 0.2393, 0.3633], ["Si", 0.7166, 0.1743, 0.0266], ["O", 0.7366, 0.0088, 0.4523], ["Ga", 0.4014, 0.3999, 0.5757], ["O", 0.053, 0.24, 0.1554], ["Ga", 0.1047, 0.5691, 0.8079], ["Ga", 0.9997, 0.9638, 0.5974], ["Si", 0.9503, 0.7008, 0.6475], ["Ga", 0.263, 0.324, 0.8087], ["O", 0.6976, 0.4486, 0.112], ["O", 0.9897, 0.052, 0.2298], ["O", 0.7379, 0.7738, 0.1514], ["O", 0.1073, 0.7484, 0.3781], ["O", 0.3958, 0.0377, 0.2562], ["Ga", 0.6852, 0.3338, 0.5702], ["O", 0.5318, 0.3636, 0.4905], ["O", 0.2855, 0.6433, 0.3095], ["Si", 0.3658, 0.5592, 0.7783], ["Si", 0.3557, 0.109, 0.9076], ["O", 0.315, 0.6831, 0.7541]]}, "run_times": ["r²SCAN and HSE06 on the channel in our DFT code, 2 runs (3 to 12 atoms): 24 to 45 s each on 16 vCPUs (AMD EPYC, Intel Xeon).", "melt, quench and vibrations of the glass with PET-MAD, 6 runs (121 atoms): 2,472 to 2,570 s each on 4 vCPUs (AMD EPYC).", "r²SCAN relaxation of the glass in our DFT code, 6 runs (121 atoms): 271 to 536 s each on 16 vCPUs (AMD EPYC, Intel Xeon).", "levels of the glass in our DFT code, once with HSE06 and twice with dielectric-dependent PBE0, 6 runs (121 atoms): 306 to 722 s each on 16 vCPUs (AMD EPYC).", "melt and quench of the film with PET-MAD, 16 runs (155 atoms): 1,133 to 2,859 s each on 4 vCPUs (AMD EPYC, Intel Xeon).", "relaxation of the sheet on the film with PET-MAD and D3, 16 runs (191 atoms): 289 to 915 s each on 4 vCPUs (AMD EPYC, Intel Xeon).", "r²SCAN+rVV10 relaxation of the stack in our DFT code, 16 runs (191 atoms): 80 to 355 s each on 16 vCPUs (AMD EPYC, Intel Xeon)."]}